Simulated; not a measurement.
{"formula": "Y3Ni2In4", "space_group": "P-6", "property": "optical response and colour of a metal", "method": {"name": "r²SCAN", "program": "dft", "known_error": "In our tests on 21 metals, its reflectance near 633 nm missed the measured one by 4 percentage points in the median, but by 19 to 28 in copper, TiN and AuAl₂, and in an earlier test by 38 in VN."}, "notes": ["The spectrum is that of independent particles, without local fields or spin–orbit coupling. The free electrons' damping isn't calculated, but taken as 0.1 eV. The transitions between bands are smeared by 0.1 eV, and their lifetimes, which would smooth peaks and dips, are left out.", "A reflectance is a flat surface's at normal incidence, and the colour is that of its mirror reflection in daylight. They and ε are means over polarisations. The film is free-standing and has that mean ε, and the sunlight is AM1.5G. The sphere is far smaller than the wavelength, and a value for a range is a mean over photon energy. The dip is the lowest clear local minimum from 390 to 750 nm, and its place is only rough.", "The lowest plasmon is taken as the first energy at which ε₁ rises through zero with an ε₂ under 2, or under 5 if that zero is sharp. The strongest peak of energy loss can lie far higher. Over 8 eV ε₁ often grazes zero, so the plasmon can be many eV wide, and another zero could have counted. Its energy hasn't been tested against measurement."], "structure": {"cell": {"a": 7.72, "c": 3.771}, "sites": [["Y", "3j", 0.0329, 0.4191, 0], ["Ni", "1a", 0, 0, 0], ["Ni", "1d", "1/3", "2/3", 0.5], ["In", "1f", "2/3", "1/3", 0.5], ["In", "3k", 0.0017, 0.7537, 0.5]], "relaxed_in": "r²SCAN", "starting_structure": "a guess, made by putting other elements into another crystal's structure, and relaxing or resizing it with learned potentials"}, "values": {"unscreened_plasma_energy_of_free_electrons_eV": 3.07, "least_unscreened_plasma_energy_over_polarisations_eV": 1.63, "polarisation_of_plasmon_and_onset": "along c", "lowest_plasmon_eV": 13.16, "interband_onset_eV": null, "reflectance_percent": {"450 nm": 50, "550 nm": 54, "633 nm": 56, "650 nm": 55}, "permittivity_at_633_nm": {"ε1": 2.4, "ε2": 25}, "dip_in_reflectance": {"wavelength_nm": 460, "reflectance_percent": 50}, "interband_ε2": {"0.5 eV": 24, "0.75 eV": 24, "1 eV": 32, "1.25 eV": 32, "1.5 eV": 27, "2 eV": 24, "3 eV": 16, "5 eV": 7.1}, "colour_CIELAB": {"L*": 79, "a*": 0, "b*": 4, "C*": 4}, "sunlight_absorbed_by_an_opaque_piece_percent": 44, "daylight_through_a_10_nm_film_percent": 21, "width_of_hyperbolic_range_eV": 0.39, "absorption_of_a_small_sphere_in_water_um2_per_um3": {"400 to 700 nm": 13, "700 to 1350 nm": 4.6}, "mean_interband_ε2_from_800_to_2500_nm": 28}, "ground_state": {"method": "r²SCAN", "program": "dft", "energy_above_hull_meV_per_atom": 0, "magnetic_order": "none"}, "notes_on_the_results": {"notes": ["The free electrons' plasma energy is 3.07 eV (1.6 across c and 4.8 along c). The plasmon is given for light polarised along c, where the crystal conducts best. That polarisation's ε₁ first rises through zero at 0.99 eV, but with an ε₂ of 21 that is too damped to count as a plasmon. The lowest zero that is sharp, or has little loss, is the plasmon at 13.16 eV.", "Up to 8 eV, the mean ε₂ of the transitions between bands has a local peak of 33 at 1.3 eV. For light polarised along c, the ε₂ of the transitions between bands is already over 1 at 0.3 eV, the lowest energy that is looked at, so no onset is given. A clear window, in which it stays under 1 just above the plasmon, is looked for only where the plasmon lies under 5 eV.", "At 633 nm, by axis, ε is 3.6 + 24i across c and −0.13 + 25i along c. Depending on the polarisation, it reflects 55% across c and 57% along c, a contrast of 2 points.", "The absorption of a small sphere of it in water has no strong, clear peak between 0.5 and 5 eV, but rises to 75 μm² per μm³ by 5 eV. The sphere's plasmon needs ε₁ near −3.5 and a small ε₂.", "From 0.43 eV to 0.82 eV the crystal is hyperbolic: ε₁ is negative for one polarisation and positive for another, and in both larger in size than ε₂. The loss matters least at 0.60 eV, where ε is 36 + 22i across c and −60 + 33i along c. Its lower end is set by the positive ε₁, and just beyond it ε is 23 + 24i across c. Its upper end is set by the negative ε₁, and just beyond it ε is −15 + 16i along c."]}, "run_times": {"this_property": ["r²SCAN single point with independent-particle optics (9 atoms, 432 k-points, 143 bands, k·p interpolation between the k-points): 2.2 min on 4 vCPUs (AMD EPYC)."]}}